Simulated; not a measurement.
{"formula": "CdZn3O4", "space_group": "Pmn2_1", "property": "point defect", "of": {"defect": "interstitial O"}, "method": {"name": "r²SCAN supercell at one k-point, searched from several starting structures in PBEsol, corrected for its size, and set against HSE06's band edges", "program": "VASP 6.6.1, with our DFT code for the band edges and the permittivity, and pydefect 0.10.1 for the correction"}, "notes": ["Charges from +2 to −2 were calculated, in a supercell of 64 atoms whose images lie 10.3 Å apart. There, at one mean-value k-point, away from Γ, VASP relaxed 17 defect structures with PBEsol, and then, with r²SCAN, the best at each charge that the defect held. A relaxation stops, often at its first step in the second functional, once it is predicted to gain under 4 meV more in the first or 8 meV in the second, and that gain is counted. One that runs out of steps may have up to 50 meV left. The size correction (after Kumagai and Oba) uses a static permittivity of 9.7 to 10.6 by axis.", "O₂ is taken as no richer than at 1000 K and 1 bar, and all else is at 0 K.", "The remaining notes are on the crystal's structure and ground state.", "The gap of an oxide of Zn, Cd, In or tetravalent Sn in r²SCAN is often half the real one."], "caution": "Some of these results are doubtful; see the notes after them.", "values": {"host_band_gap_eV": 1.99, "stable_charges": [0], "transition_levels": [], "formation_energy_with_fermi_level_at_valence_band_top_eV": {"+1": 2.7, "0": 2.52, "-1": 4.76, "-2": 6.82}, "formation_energy_with_fermi_level_in_mid_gap_eV": 2.52, "growth_for_these_energies": {"favours_the_defect": "most", "chemical_potentials_from_elements_at_0_K_eV": {"O": -1.1}, "in_equilibrium_with": ["the phases into which the crystal would decompose, in its place", "O₂ gas at 1000 K and 1 bar"]}, "opposite_growth": {"chemical_potentials_from_elements_at_0_K_eV": {"O": -2.51}, "in_equilibrium_with": ["the phases into which the crystal would decompose, in its place", "elemental Cd", "solid CdO from the Materials Project"], "adds_to_formation_energy_eV": 1.41}}, "structure": {"cell": {"a": 6.657, "b": 5.757, "c": 5.338}, "sites": [["Cd", "2a", 0, 0.1637, 0], ["Zn", "2a", 0, 0.8226, 0.4986], ["Zn", "4b", 0.2486, 0.3361, 0.5005], ["O", "2a", 0, 0.1585, 0.583], ["O", "2a", 0, 0.8025, 0.129], ["O", "4b", 0.2325, 0.6545, 0.6319]], "relaxed_in": "r²SCAN", "starting_structure": "a calculated one from the Alexandria database"}, "ground_state": {"method": "r²SCAN", "program": "our DFT code", "energy_above_hull_meV_per_atom": 25, "magnetic_order": "none"}, "notes_on_the_results": {"notes": ["Aligned by the mean electrostatic potential, HSE06's valence-band top lies 0.86 eV below r²SCAN's, and its conduction-band bottom 0.34 eV above r²SCAN's, whose gap is 0.78 eV with the supercell's settings. Unless it is said below, a deep level stays put while those edges move, so its depth changes by that edge's shift.", "The defect is neutral at every Fermi level, with no level in the gap. No positive state was found to be stable in the gap (though the crossing (+1/0) lies only 0.18 eV inside the valence band). No negative state was found to be stable in the gap (though the crossing (0/−1) lies only 0.26 eV inside the conduction band).", "At a charge of 0, it has 1 O at 1.50 Å, and one O atom has moved 0.8 Å away from it.", "At a charge of −2 it or the atoms near it can rearrange, but the best such structure that was found misses being stable by 0.33 eV where it comes nearest: it has 4 Zn at 2.09 to 2.32 Å, 2 Cd at 2.14 to 2.36 Å and 3 O at 2.53 Å.", "These energies put the crystal 25 meV per atom above its competing phases of other formulas, which is within the functional's error, so it is taken as level with them, which narrows the chemical potentials' range or fixes them. From its element at 0 K, whatever else that would form, it costs 1.10 eV less.", "At a charge of +1, where it isn't stable, the last carriers may be the band's own, which only so small a cell holds near the defect. Only its likeliest places were calculated, so a lower one may have been missed. Only the nearest neighbours are listed, so longer bonds may be left out.", "The remaining notes are on the crystal's structure and ground state.", "Learned potentials relaxed some other structures of this formula and put them higher, and DFT didn't calculate them, so one may still be lower."], "on_the_method": {"known_error": "This sort of defect wasn't checked systematically, but donors' levels deeper than 0.1 eV were 0.4 eV from measured ones on average, and anion vacancies' 0.6 eV; formation energies were 0.5 eV off for Schottky and Frenkel pairs, nearly all in halides, and a like calculation of neutral oxygen vacancies was 0.8 eV off."}}, "run_times": {"this_property": ["Our DFT code, r²SCAN single point (16 atoms, 48 k-points): 13 s on 4 vCPUs (Intel Xeon).", "Our DFT code, HSE06 single point (16 atoms, 90 k-points): 2.0 min on 16 vCPUs (Intel Xeon).", "Our DFT code, r²SCAN single point with band energies (16 atoms, 108 k-points, bands at 4 k-points): 26 s on 4 vCPUs (Intel Xeon).", "Our DFT code, r²SCAN DFPT Γ-point phonons, permittivity and Born charges with their ground state (16 atoms, 200 k-points, 990-point k-mesh for the density and further k-points of its own for the field's response): 4.9 min on 16 vCPUs (AMD EPYC).", "pydefect, finite-size charge corrections, 13 runs: 1 to 3 s each on 4 vCPUs (AMD EPYC), summing to 27 s.", "Its runs, timed or not, include those on the perfect crystal, and any on an element, but not those behind its hull of competing phases."]}}